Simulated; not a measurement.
{"formula": "NaB3H8", "space_group": "Pmmn", "property": "effective masses", "method": {"name": "r²SCAN+rVV10 without spin–orbit coupling or phonons, as the bare bands' conductivity masses, averaged over each edge's carriers at 300 K", "program": "The DFT code and BoltzTraP2 26.3.1", "known_error": "In our tests against HSE06 with spin–orbit coupling, r²SCAN's mean masses were 8% off for the electrons of 12 semiconductors and 13% off for the holes of nine, which were mostly too light."}, "notes": ["The layers lie in the ac plane.", "A carrier's mass is the harmonic mean over directions.", "The distance to the next band is the least at one k-point, among the states within 0.1 eV of the edge.", "Coordinates of k are in the reciprocal axes of the conventional cell.", "The remaining notes are on the crystal's structure and ground state.", "The gap in r²SCAN+rVV10 is typically 20 to 30% too narrow, by our tests."], "caution": "Some of these results are doubtful; see the notes after them.", "values": {"electron_mass_mₑ": 0.69, "electron_masses_by_direction_mₑ": {"along a": 0.43, "along b": 0.9, "along c": 1.1}, "electron_mass_within_layers_mₑ": 0.61, "electron_density_of_states_mass_mₑ": 0.74, "effective_density_of_conduction_states_at_300_K_per_cm3": 1.6e+19, "conduction_bottom_at": "Γ", "distance_to_the_next_conduction_band_eV": 1.64, "hole_mass_mₑ": 2.1, "hole_masses_by_direction_mₑ": {"along b": 1.4, "along a": 1.9, "along c": 5.0}, "hole_mass_within_layers_mₑ": 2.7, "hole_density_of_states_mass_mₑ": 4.2, "effective_density_of_valence_states_at_300_K_per_cm3": 2.2e+20, "valence_top_at": "Γ", "distance_to_the_next_valence_band_eV": 0.0}, "structure": {"origin_choice": 2, "cell": {"a": 4.572, "b": 7.515, "c": 5.896}, "sites": [["Na", "2a", 0.25, 0.25, 0.0505], ["B", "2b", 0.25, 0.75, 0.5152], ["B", "4e", 0.25, 0.6317, 0.2528], ["H", "4e", 0.25, 0.5668, 0.4507], ["H", "4f", 0.5267, 0.25, 0.3783], ["H", "8g", 0.0278, 0.5673, 0.1789]], "relaxed_in": "r²SCAN+rVV10", "starting_structure": "a calculated one from the Materials Project"}, "ground_state": {"method": "r²SCAN+rVV10", "program": "dft", "energy_above_hull_meV_per_atom": 62, "magnetic_order": "none"}, "notes_on_the_results": {"notes": ["HSE06 puts the valence top near k = (0.36, 0, 0.5), so the holes' masses may differ from these.", "The remaining notes are on the crystal's structure and ground state.", "Another structure of this formula, a measured one (COD 4337144) in space group Pmn2_1, lies 6 meV per atom below the crystal."]}, "run_times": {"this_property": ["r²SCAN+rVV10 single point with band energies, 6 runs (24 atoms, 54 k-points): from 5 s (bands at 54 k-points) to 10 s (bands at 320 k-points) on 16 vCPUs (AMD EPYC), summing to 41 s.", "BoltzTraP2, band interpolation and Boltzmann transport (24 atoms, 5 bands, 615 irreducible k-points): 16 s on 4 vCPUs (AMD EPYC).", "Together these used 12 vCPU-minutes."]}}